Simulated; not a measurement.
{"formula": "Zr9Zn4O3", "space_group": "P6_3/mmc", "property": "orbital make-up of the electronic states", "method": {"name": "r²SCAN, with Löwdin's projections of the states", "program": "our DFT code", "known_error": "In our tests on 61 crystals, our DFT code and VASP agreed within 0.05 eV on a centre and 1 point on a share nine times in ten, but another choice of orbitals often changes a share by 10 to 60% of itself, and typically moves a centre by 0.1 eV, or by 0.3 for an early metal's d and 0.7 for a metal's p."}, "notes": ["Our DFT code projects the states on free atoms' orbitals, made orthogonal by Löwdin's method, and our own script averages over energy, so counts and shares are approximate.", "A shell's centre is the mean energy of the middle 80% of its filled states, over all its element's atoms, and its marks are the means around their 10% and 90% points. Its count includes its share of the bonds, so a formally empty shell has one too.", "What a shell has below the lowest energy that is counted, as in the 2s bands of N, O and F, is left out, so its count can be short.", "In our tests against measurement (in arXiv:1505.05245 and arXiv:2007.11150), r²SCAN put the d states of Zn and Cd 1.6 to 3.2 eV too high.", "Energies are from the Fermi level, and states are counted down to −12 eV, or −17 for Zn 3d. A shell may have gaps between its marks, so its centre is a mean and needn't be a level. Weight in a distant band can pull a mark far out, and the centre too.", "Densities of states are of both spins, and are converged to about 5%, except beside narrow peaks and in dips. Those at the Fermi level are averaged over about 0.1 eV, so beside a steep edge they take in its tail.", "The rest of the states lies in shells that aren't named, such as most elements' outer s, or in no orbital, as between the atoms. Most metals' empty p shells aren't projected on, so their neighbours' counts and shares take in part of that weight."], "caution": "The crystal's structure or ground state is in some doubt; see the notes after the results.", "structure": {"cell": {"a": 8.521, "c": 8.42}, "sites": [["Zr", "6h", 0.4508, 0.9016, 0.25], ["Zr", "12k", 0.2085, 0.417, 0.5695], ["Zn", "2a", 0, 0, 0], ["Zn", "6h", 0.1075, 0.215, 0.25], ["O", "6g", 0.5, 0, 0]], "relaxed_in": "r²SCAN", "starting_structure": "a guess, made by putting other elements into another crystal's structure, and relaxing or resizing it with learned potentials"}, "values": {"filled_shells": {"Zr 4d": {"electrons_per_atom": 3.1, "centre_eV": -1.86, "lower_mark_eV": -6.3, "upper_mark_eV": -0.4}, "Zn 3d": {"electrons_per_atom": 9.9, "centre_eV": -7.16, "lower_mark_eV": -7.6, "upper_mark_eV": -6.8}, "O 2p": {"electrons_per_atom": 4.8, "centre_eV": -7.24, "lower_mark_eV": -7.9, "upper_mark_eV": -6.3}}, "states_at_the_fermi_level_per_eV_per_atom": 0.53, "mean_states_per_eV_per_atom_in_ranges_from_the_fermi_level": {"−1.5 to 0 eV": 0.66, "−0.3 to 0 eV": 0.55, "0 to 0.3 eV": 0.58, "0 to 1.5 eV": 0.52}, "shares_at_the_fermi_level_percent": {"Zr 4d": 81, "O 2p": 1, "Zn 3d": 1, "the rest": 17}, "states_at_the_fermi_level_per_eV_per_atom_of_its_element": {"Zr 4d": 0.76, "Zn 3d": 0.014, "O 2p": 0.032}}, "ground_state": {"method": "r²SCAN", "program": "our DFT code", "energy_above_hull_meV_per_atom": 11, "magnetic_order": "ferromagnetic", "kind_of_order_is_decided_in_this_method": false}, "notes_on_the_results": {"notes": ["Within 1.5 eV of the Fermi level the density of states, per eV and atom and averaged over about 0.1 eV, is highest (0.86) at −0.55 eV. It stays above half of that from −2.73 to +1.08 eV, which reaches beyond those 1.5 eV. Within 1.5 eV of the Fermi level it is lowest (0.31) at +1.30 eV.", "The remaining notes are on the crystal's structure and ground state.", "The magnetic order is undecided, since the lowest states are too close to rank with confidence. DFT often gives a metal weak moments that the real one lacks, so this one's may not be real."]}, "run_times": {"this_property": ["Our DFT code, r²SCAN single point with density of states (32 atoms, 5×5×5 k-mesh, 648-point k-mesh for the density of states, spin-polarised): 3.6 min on 16 vCPUs (Intel Xeon)."]}}